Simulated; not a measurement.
{"formula": "Ta4Ga2N", "space_group": "Pbam", "property": "plasma frequency and Fermi velocity", "method": {"name": "r²SCAN", "program": "The DFT code and BoltzTraP2 26.3.1", "known_error": "In our tests on 28 metals, its plasma frequencies missed the measured ones by 13% in the median and were mostly too high, most of all in the magnets Fe and FeSn, at 1.7 and 2.6 times the measured."}, "notes": ["BoltzTraP2 interpolated the bands from 1120 irreducible k-points. The sums over the Fermi surface are at 300 K, without spin–orbit coupling. The plasma frequency is Drude's, unscreened. All electrons are taken to have one mean free path λ, which isn't calculated. Correlations that make electrons heavier are left out."], "values": {"plasma_frequency_eV": 3.46, "rms_fermi_velocity_1e5_m_per_s": 4.67, "resistivity_times_mean_free_path_1e-16_ohm_m2": 20.1, "lowest_plasma_frequency_eV": 2.33, "highest_plasma_frequency_eV": 4.86, "resistivity_times_mean_free_path_along_best_axis_1e-16_ohm_m2": 10.9, "resistivity_times_mean_free_path_along_worst_axis_1e-16_ohm_m2": 38.8}, "structure": {"cell": {"a": 7.206, "b": 9.857, "c": 3.04}, "sites": [["Ta", "4g", 0.1818, 0.08, 0], ["Ta", "4h", 0.1389, 0.8024, 0.5], ["Ga", "4g", 0.0621, 0.3734, 0], ["N", "2b", 0, 0, 0.5]], "relaxed_in": "r²SCAN", "starting_structure": "a calculated one from the Alexandria database"}, "ground_state": {"method": "r²SCAN", "program": "dft", "energy_above_hull_meV_per_atom": 112, "magnetic_order": "none"}, "notes_on_the_results": {"notes": ["The plasma frequency is 4.86 eV along c, 2.64 along b and 2.33 along a, with a root mean square of 3.46. On their own k-mesh, these sums have 0.32 states per eV and atom at the Fermi level.", "The resistivity times λ is 10.9 × 10⁻¹⁶ Ω m² along c, 31.9 along b and 38.8 along a, with a harmonic mean of 20.1."]}, "run_times": {"this_property": ["r²SCAN single point with band energies, 7 runs (14 atoms, 216 k-points): from 14 s (bands at 75 k-points) to 40 s (bands at 1,120 k-points) on 16 vCPUs (AMD EPYC), summing to 2.6 min.", "BoltzTraP2, band interpolation and Boltzmann transport, 4 runs (14 atoms, 8 bands): from 4 s (75 irreducible k-points) to 9 s (1,120 irreducible k-points) on 4 vCPUs (AMD EPYC), summing to 21 s.", "Together these used 43 vCPU-minutes."]}}